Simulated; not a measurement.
{"formula": "BP", "crystal": "BP", "space_group": "F-43m", "property": "how much a point defect lowers the lattice thermal conductivity", "of": {"defect": "Cr on B's site", "site": "4a (0, 0, 0)", "charge": 0, "unpaired_electrons": 3, "guest's_distance_from_that_site_in_r²SCAN_Å": 0.16, "masses_amu": {"Cr": 52.0, "B": 10.8}, "1e20_per_cm3_as_percent_of_the_atoms": 0.12}, "series": ["Defects on B's site in BP, at a charge of 0, as scatterers of heat", "Cr on B's site in BP, at each charge, as a scatterer of heat", "Cr on B's site in different crystals, at a charge of 0, as a scatterer of heat"], "method": {"programs": "VASP 6.6.1 for the forces, phono3py 4.13 for three-phonon scattering and the Boltzmann equation, FourPhonon 1.3 for four-phonon scattering, and our own scripts for the sum over the three lowest branches, isotope scattering (by Tamura's formula), relaxations, force constants and T-matrix", "steps": ["The defect's spin and starting structure were taken from a separate search of ours in VASP, among several structures. By that search's energies in r²SCAN, set against HSE06's band edges, this is its stable charge for Fermi levels from 1.03 to 1.75 eV above the valence-band top, in a gap of 1.96 eV.", "It was relaxed in r²SCAN in supercells of 64 and 216 sites, and from r²SCAN's structure in HSE06 and in PBEsol in 64, each at that method's own lattice constants, with its spin held. Since one k-point can distort a defect in the small supercell, r²SCAN relaxed it there with 4 symmetric ones, and the force that one alone then leaves was taken out of the other two methods' relaxations. Its distances and stretching constants are given for the large supercell in r²SCAN, and for the small one in the other two. ", "In each of those, force constants were calculated for the guest and its first neighbours, and for any far-moved or spin-bearing atoms and their neighbours, by moves of ±0.02 Å, with symmetry used for equivalent atoms. In r²SCAN's small supercell that was done for the nearest 17 atoms, out to about the second neighbours, and every method takes the outer ones' part from there. HSE06 and PBEsol take the change from the small supercell to the large one from r²SCAN. Further out, to about 9 Å, the change in the force constants comes from the defect's strain and the pure crystal's third-order constants.", "Each phonon's rate of scattering is the T-matrix's, which holds to all orders for one defect in an endless crystal (after Mingo and others, 2010). It's averaged over the defect's orientations, multiplied by the concentration, and added to the phonon's other rates. A rate that is given for a frequency is a weighted mean over the phonons within about 12% of it, each scaled to it as the fourth power (or within about 20% and as the square, for the pure crystal's). So near a sharp resonance it can be far from the rate at that very frequency. Mass and bonds interfere, so their separate parts don't add up to the whole. A resonance here is a frequency at which one scattering channel's phase shift rises through an odd multiple of π/2, where that channel scatters as strongly as it can. It may be sharp or very broad, and is counted only if the shift goes on by at least 0.1π before it falls back. The shifts are found with the crystal's spectrum smoothed over about 0.2% of its highest frequency, so a resonance that needs a sharper feature of that spectrum, such as a flat band's edge, isn't counted. In 200 tests on coarser grids of frequencies and wavevectors, 96% gave the same result within 3%. In the others the lowest resonance moved by up to 60%, or was found on only one grid.", "The pure crystal was relaxed in each method, at 0 K and with no thermal expansion. HSE06's was relaxed in r²SCAN with the hybrid's change in the forces and stress added, as found in a supercell of 64 atoms.", "Its harmonic force constants come from moving each atom by ±0.02 Å, in r²SCAN in a supercell of 216 atoms. HSE06's and PBEsol's are those, plus the method's own difference from r²SCAN in 64 atoms. Each supercell has one k-point, away from Γ, and a cutoff of 420 eV. The dipoles' long-range part has VASP's Born charges in PBEsol, and the electronic permittivity in r²SCAN from our DFT code.", "Its third- and fourth-order constants were fitted to the forces in small, randomly shaken supercells, in r²SCAN and in PBEsol. HSE06 has no fit of its own. It takes r²SCAN's, with the third order multiplied by 1.04, the ratio of the two methods' cubic forces in one shaken supercell.", "The conductivity is the lattice's alone, with three-phonon, four-phonon and natural isotope scattering, and is a mean over directions unless one is named. Relaxation times were summed over a mesh of 29,791 wavevectors, except in the three lowest branches, which our own script summed over 6,000 distinct ones that crowd towards Γ. There the three- and four-phonon rates are interpolated, with the three-phonon ones near Γ calculated on meshes two and four times as fine. For longer waves than were calculated, both are taken to fall as the square of the frequency. What the full solution of the Boltzmann equation adds to the relaxation times' result was taken from a mesh of 9,261 wavevectors, and the tunnelling between branches was added."], "known_error": "This method missed our pass mark against measurements at 300 K. For 11 impurities that give few free carriers, r²SCAN's added thermal resistivity is typically off by a factor of 1.6, either way, where the mark was 1.5. The worst three are off by 2.5 to 3, and the conductivity itself typically by 22%. Of 21 pairs of their samples that differ clearly, 15 are in the right order. A twelfth impurity gave no result. The change in the force constants is cut off beyond the nearest atoms, in every method alike. Against r²SCAN's own forces for a frozen sound wave, on ten dopants, that put the bonds' part of the scattering off by about 10% in the middle of the acoustic band, and by a typical factor of 1.5 (2.7 at worst) at the lowest frequencies tested, either way. Against published calculations of 12 defects, r²SCAN's added resistivity is within 40% for nine. For three shallow dopants it's about two to four times smaller than theirs, which we haven't explained."}, "results": {"r²SCAN": {"mean_conductivity_at_300_K_W_per_m_K": {"pure": 452, "1e17 per cm³": 444, "1e18 per cm³": 405, "1e19 per cm³": 265, "1e20 per cm³": 95.2, "1e21 per cm³": 23.0}, "defects_per_cm3_that_lower_it_by": {"a tenth": 9.5e+17, "half": 1.6e+19}, "with_1e20_defects_per_cm3": {"fall_at_300_K_percent": 79, "added_thermal_resistivity_at_300_K_m_K_per_kW": 8.3, "conductivity_at_300_K_with_part_of_the_scattering_W_per_m_K": {"the change of mass alone": 201, "the change of the bonds alone": 101}, "other_conductivities_W_per_m_K": {"at 200 K": {"pure": 903, "with_defects": 121}, "at 400 K": {"pure": 297, "with_defects": 80.5}, "at 600 K": {"pure": 177, "with_defects": 63.2}, "with boundaries that limit free paths to 20 nm, at 300 K": {"pure": 34.1, "with_defects": 24.3}, "with boundaries that limit free paths to 100 nm, at 300 K": {"pure": 105, "with_defects": 48.2}, "with boundaries that limit free paths to 1000 nm, at 300 K": {"pure": 272, "with_defects": 68.0}}, "below_which_half_of_the_heat_is_carried_by_relaxation_times_at_300_K": {"frequency_THz": {"pure": 5.7}, "free_path_nm": {"pure": 540}}, "mean_scattering_rates_of_phonons_at_300_K_per_ns": {"1.5 THz": {"by_the_defects": 7.9, "by_their_mass_alone": 0.065, "by_their_bonds_alone": 4.4, "in_the_pure_crystal": 2.3}, "2 THz": {"by_the_defects": 300, "by_their_mass_alone": 0.22, "by_their_bonds_alone": 27, "in_the_pure_crystal": 4.8}, "3 THz": {"by_the_defects": 59, "by_their_mass_alone": 1.4, "by_their_bonds_alone": 940, "in_the_pure_crystal": 7.2}, "4 THz": {"by_the_defects": 92, "by_their_mass_alone": 6.8, "by_their_bonds_alone": 110, "in_the_pure_crystal": 6.8}, "6 THz": {"by_the_defects": 160, "by_their_mass_alone": 130, "by_their_bonds_alone": 160, "in_the_pure_crystal": 15}, "8 THz": {"by_the_defects": 170, "by_their_mass_alone": 82, "by_their_bonds_alone": 170, "in_the_pure_crystal": 36}}}, "lowest_resonance": {"frequency_THz": 2.2}, "the_guest's_neighbours": [{"to": "1 P", "distance_Å": 2.19, "stretching_constant_eV_per_Å2": 15.4}, {"to": "3 P", "distance_Å": 2.21, "stretching_constant_eV_per_Å2": 13.8}], "B's_neighbours_in_the_pure_crystal": [{"to": "4 P", "distance_Å": 1.96, "stretching_constant_eV_per_Å2": 9.3}], "principal_stiffnesses_against_moving_that_atom_alone_eV_per_Å2": {"Cr": [15.8, 15.8, 24.2], "B in the pure crystal": [19.9, 19.9, 19.9]}}, "HSE06": {"no_result": "By the symmetry of its structure in HSE06, some of the guest's principal stiffnesses should be equal, but they came out 44% apart. So the force constants that HSE06 takes from r²SCAN don't fit that structure, and no values are given."}, "PBEsol": {"mean_conductivity_at_300_K_W_per_m_K": {"pure": 475, "1e17 per cm³": 466, "1e18 per cm³": 420, "1e19 per cm³": 267, "1e20 per cm³": 93.6, "1e21 per cm³": 22.1}, "defects_per_cm3_that_lower_it_by": {"a tenth": 8.2e+17, "half": 1.4e+19}, "with_1e20_defects_per_cm3": {"fall_at_300_K_percent": 80, "added_thermal_resistivity_at_300_K_m_K_per_kW": 8.6, "conductivity_at_300_K_with_part_of_the_scattering_W_per_m_K": {"the change of mass alone": 206, "the change of the bonds alone": 99.0}, "other_conductivities_W_per_m_K": {"at 200 K": {"pure": 938, "with_defects": 118}, "at 400 K": {"pure": 314, "with_defects": 79.2}, "at 600 K": {"pure": 187, "with_defects": 62.2}, "with boundaries that limit free paths to 20 nm, at 300 K": {"pure": 33.5, "with_defects": 23.8}, "with boundaries that limit free paths to 100 nm, at 300 K": {"pure": 104, "with_defects": 47.3}, "with boundaries that limit free paths to 1000 nm, at 300 K": {"pure": 280, "with_defects": 66.8}}, "below_which_half_of_the_heat_is_carried_by_relaxation_times_at_300_K": {"frequency_THz": {"pure": 5.5}, "free_path_nm": {"pure": 600}}, "mean_scattering_rates_of_phonons_at_300_K_per_ns": {"1.5 THz": {"by_the_defects": 18, "by_their_mass_alone": 0.072, "by_their_bonds_alone": 8.1, "in_the_pure_crystal": 2.5}, "2 THz": {"by_the_defects": 1200, "by_their_mass_alone": 0.25, "by_their_bonds_alone": 71, "in_the_pure_crystal": 4.5}, "3 THz": {"by_the_defects": 41, "by_their_mass_alone": 1.7, "by_their_bonds_alone": 350, "in_the_pure_crystal": 5.9}, "4 THz": {"by_the_defects": 170, "by_their_mass_alone": 8.3, "by_their_bonds_alone": 71, "in_the_pure_crystal": 6.4}, "6 THz": {"by_the_defects": 200, "by_their_mass_alone": 130, "by_their_bonds_alone": 170, "in_the_pure_crystal": 13}, "8 THz": {"by_the_defects": 160, "by_their_mass_alone": 69, "by_their_bonds_alone": 150, "in_the_pure_crystal": 41}}}, "lowest_resonance": {"frequency_THz": 2.0}, "the_guest's_neighbours": [{"to": "4 P", "distance_Å": 2.19, "stretching_constant_eV_per_Å2": 14.2}], "B's_neighbours_in_the_pure_crystal": [{"to": "4 P", "distance_Å": 1.96, "stretching_constant_eV_per_Å2": 9.5}], "principal_stiffnesses_against_moving_that_atom_alone_eV_per_Å2": {"Cr": [15.8, 15.8, 22.0], "B in the pure crystal": [19.6, 19.6, 19.6]}}}, "agreement": "At 300 K, 1e20 of these defects per cm³ lower the mean conductivity by 79% in r²SCAN and 80% in PBEsol. So the methods agree closely on the added resistivity, whose largest value is 1.03 times the smallest. Beside that of the B that it replaces, the guest's mean stiffness is 7% lower in r²SCAN and 9% lower in PBEsol. In r²SCAN and PBEsol the change of the bonds alone scatters more than that of mass. The lowest resonance is at 2.2 THz in r²SCAN and 2.0 THz in PBEsol.", "structure": {"host": {"cell_in_Å": {"r²SCAN": {"a": 4.532}, "HSE06": {"a": 4.516}, "PBEsol": {"a": 4.521}}, "sites_in_r²SCAN": [["B", "4a", 0.0, 0.0, 0.0], ["P", "4c", 0.25, 0.25, 0.25]], "starting_structure": "a measured one from the Crystallography Open Database"}, "the_guest's_place_in_r²SCAN_as_fractions_of_the_cell": [0.98, 0.981, 0.02], "nearby_atoms_in_r²SCAN_in_Å_from_the_guest_with_x_along_a_and_y_in_the_plane_of_a_and_b": [["Cr", 0.0, 0.0, 0.0], ["P", -1.27, -1.27, 1.26], ["P", 1.35, 1.35, 1.11], ["P", -1.11, 1.35, -1.35], ["P", 1.35, -1.11, -1.35], ["B", -2.24, -2.24, -0.09], ["B", 0.09, -2.24, 2.24], ["B", -2.24, 0.09, 2.24], ["B", -2.19, 0.09, -2.38], ["B", 2.38, 0.09, 2.19], ["B", 2.38, -2.2, -0.09], ["B", 0.09, -2.2, -2.38], ["B", -2.19, 2.38, -0.09], ["B", 0.09, 2.38, 2.19], ["B", 2.41, 2.41, -0.1], ["B", 0.1, 2.41, -2.41], ["B", 2.41, 0.1, -2.41]]}, "notes": {"on all the methods": ["These values are for this defect alone, spread at random, with no clusters or precipitates. The higher concentrations may be far more than the crystal can dissolve.", "Scattering by the defect's spin, or by its hopping between equivalent distortions, is left out.", "Spin–orbit coupling is left out.", "In r²SCAN, the added resistivity at 1e20 per cm³ changes by 0.43% without the finest mesh of wavevectors, by relaxation times, and by 3.3% if the second neighbours' own force constants come from the strain alone.", "The pure crystal's own force constants and scattering rates were calculated once beforehand, in 77 core-hours, which the runs below leave out."], "on PBEsol": ["Its highest filled level lies only 0.36 eV below the lowest empty one of that spin. The force constants are sensitive to that gap, and phonons may also scatter by exciting the electrons, which is left out."]}, "run_times": ["r²SCAN relaxation in VASP, 2 runs (64 to 216 atoms): 506 to 1,207 s each on 32 vCPUs (AMD EPYC).", "r²SCAN relaxation in VASP (64 atoms): 79 s on 16 vCPUs (AMD EPYC).", "r²SCAN force constants in VASP (64 atoms): 1,391 s on 16 vCPUs (AMD EPYC).", "the change in the force constants, and the supercell's stability, 4 runs: 1 to 2 s each on 4 vCPUs (AMD EPYC, Intel Xeon).", "r²SCAN force constants in VASP, 4 runs (216 atoms): 1,243 to 1,720 s each on 32 vCPUs (AMD EPYC, Intel Xeon).", "the T-matrix, and the Boltzmann equation in phono3py, 3 runs: 282 to 411 s each on 16 vCPUs (AMD EPYC, Intel Xeon).", "the scattering's phase shifts, for any resonances, 3 runs: 76 to 99 s each on 16 vCPUs (AMD EPYC).", "HSE06 relaxation in VASP (64 atoms): 488 s on 16 vCPUs (AMD EPYC).", "HSE06 single point, with the orbitals' phases, in VASP (64 atoms): 241 s on 16 vCPUs (AMD EPYC).", "HSE06 force constants in VASP (64 atoms): 2,841 s on 16 vCPUs (AMD EPYC).", "PBEsol relaxation in VASP (64 atoms): 170 s on 16 vCPUs (AMD EPYC).", "PBEsol force constants in VASP (64 atoms): 454 s on 16 vCPUs (Intel Xeon)."]}